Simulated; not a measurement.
{"formula": "La3MgGaSe7", "space_group": "P6_3", "property": "electric field gradients and quadrupole couplings", "method": {"name": "r²SCAN+rVV10", "program": "dft", "known_error": "In our tests on 74 crystals, 83 quadrupole couplings of various elements lay typically 10% from the measured ones, and within 25% four times in five, though small ones can be far off."}, "notes": ["The gradients are for atoms at rest. Vzz is the tensor's principal value of largest size. A coupling is the size of eQVzz/h, for the isotope's tabulated quadrupole moment Q (Stone, IAEA, INDC(NDS)-0833, 2021). A site's number counts its element's sites in the structure's order.", "The remaining notes are on the crystal's structure and ground state.", "The gap in r²SCAN+rVV10 is typically 20 to 30% too narrow, by our tests."], "caution": "Some of these results are doubtful; see the notes after them.", "structure": {"cell": {"a": 10.57, "c": 6.396}, "sites": [["La", "6c", 0.1498, 0.3763, 0], ["Mg", "2a", 0, 0, 0.2074], ["Ga", "2b", "1/3", "2/3", 0.5859], ["Se", "2b", "1/3", "2/3", 0.2154], ["Se", "6c", 0.092, 0.5717, 0.7295], ["Se", "6c", 0.0978, 0.241, 0.4498]], "relaxed_in": "r²SCAN+rVV10", "starting_structure": "a guess, made by putting other elements into another crystal's structure, and relaxing or resizing it with learned potentials"}, "values": {"sites": {"La": {"Vzz_1e21_V_per_m2": -8.2, "asymmetry": 0.92, "isotope": "139La", "quadrupole_coupling_size_MHz": 40.8, "highest_NQR_line_MHz": 7.95}, "Mg": {"Vzz_1e21_V_per_m2": -0.038, "asymmetry": 0.0, "isotope": "25Mg", "quadrupole_coupling_size_MHz": 0.182, "highest_NQR_line_MHz": 0.055}, "Ga": {"Vzz_1e21_V_per_m2": 0.088, "asymmetry": 0.0, "Vzz_axis": "along c (towards a neighbouring Se)", "isotope": "69Ga", "quadrupole_coupling_size_MHz": 0.363, "highest_NQR_line_MHz": 0.182}, "Se1": {"Vzz_1e21_V_per_m2": 17.6, "asymmetry": 0.0}, "Se2": {"Vzz_1e21_V_per_m2": 18.1, "asymmetry": 0.02}, "Se3": {"Vzz_1e21_V_per_m2": -3.85, "asymmetry": 0.99}}}, "ground_state": {"method": "r²SCAN+rVV10", "program": "dft", "energy_above_hull_meV_per_atom": 0, "magnetic_order": "none"}, "notes_on_the_results": {"notes": ["By Löwdin's projections, Ga's p orbital along the axis of Vzz holds 0.60 electrons, and the two across it 0.60 each on average. These counts move charge from anions to cations, so they compare only between sites with like neighbours, and to about 0.03 electron. In our tests an imbalance of under 0.2 electron followed the gradient poorly.", "Where the asymmetry is near 1, Vzz's sign and axis say little."]}, "run_times": {"this_property": ["r²SCAN+rVV10 single point with electric field gradients (24 atoms, 96 k-points): 29 s on 16 vCPUs (AMD EPYC).", "r²SCAN+rVV10 single point (24 atoms, 96 k-points): 55 s on 16 vCPUs (Intel Xeon).", "Together these used 22 vCPU-minutes."]}}